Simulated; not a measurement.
{"film": "amorphous In–Ga–Zn oxide (In:Ga:Zn = 2:3:1)", "defect": "an oxygen vacancy", "method": "Plane-wave PAW DFT in VASP 6.6.1, with the potentials In_d, Ga_d_GW, Zn, O and H, at 450 eV, in a periodic amorphous cell of about 72 metal atoms, made self-consistent at the one k-point (¼, ¼, ¼). Each run begins with a rough one in PBEsol, which in a charged cell gives a BRMIX warning, as it starts from neutral atoms. Every run is a single point at a structure that r²SCAN relaxed in our DFT code, in a cell that a learned potential had quenched. A defect's structure is a minimum from a search about one site. It needn't be the lowest there, nor its charge the stable one. The cell has one defect for about 100 O, and a uniform background cancels any charge. Its O are matched to the perfect film's by the least movement, which also names any vacant site, and a distance from the defect is from the nearest of that site and its H. r²SCAN and LAK are meta-GGAs, and HSE06 is a screened hybrid. A quadrupole coupling, as NMR sees it, is C_Q = eQV_zz/h, where V_zz is the largest principal value in size of the electric field gradient at the nucleus, with the atoms at rest and no spin. η is that tensor's asymmetry, from 0 to 1, and near 1 the sign of C_Q means little. Q is 2.85783 for ²H, −25.58 for ¹⁷O, 772 for ¹¹⁵In, 107 for ⁷¹Ga and 122 for ⁶⁷Zn, in mb (Pyykkö, Mol. Phys. 116, 1328, 2018), the last good to 8%. The cores are frozen, so their polarisation is left out. The atoms described are any H, any hydroxyl's O, the nearest metal to any H on metal and, where electrons are trapped, the nearby metal or pair of metals whose spheres gain most s electrons in r²SCAN. Beside an H, those must also match the metals that hold the electrons in our DFT code. If that leaves no O or no metal, the most changed one is added, which is that within 4 Å whose 1s level the defect moves most, up or down. In, Ga and Zn count as bonded to O within 2.65, 2.35 and 2.5 Å, and to H within 2.45, 2.2 and 2.25, and H to O within 1.3.", "film's_making": "The film is modelled by 8 cubic, periodic and stoichiometric cells of 174 atoms, with no surface and no hydrogen of their own. A learned potential cooled each from a melt, at 10 K/ps from 1,900 to 700 K, at no pressure. r²SCAN relaxed the cells to zero pressure, though a cube keeps a shear stress of about 1 GPa, and aged them: it put a vacancy (neutral, and +2) or a proton at each O, or a hydride beside each metal atom, relaxed, undid that and relaxed again, and kept any form that was over 0.04 eV lower with no O–O or metal–metal bond. A wider search can still find lower ones. A sputtered or ALD film isn't made so, and its structure may differ.", "known_errors": "Against PySCF's r²SCAN with all electrons in 11 small molecules, the gradients at In, Ga and Zn were on average 10 to 12% too small with the usual potentials, and 2 to 4% with semicore ones, which free the next s and p shells. With either they were about 4% too small at O, and 3% too large at H. In four cells of amorphous InGaZnO₄, semicore potentials raised In's by 10%, Ga's by 9% and Zn's by 4%. No value here is corrected for that. In five defects' cells with the usual potentials, a cutoff of 600 eV or four k-points moved an element's in r²SCAN by under 1% on average. No larger cell was tried, and no second code has repeated a film.", "lab_check": "Against seven measured couplings of Zn, Ga and O in crystalline oxides and hydroxides, r²SCAN's median miss was 20%, which misses our bar of 15%, LAK's 20% and HSE06's 18%. r²SCAN's were 20 to 26% too small at three Ga, 43% at the one Zn, and up to 17% too large at three O. With semicore potentials, which we tried afterwards, its median miss was 18%. We found none at In or H, or in a film.", "series": "Quadrupole couplings: oxygen vacancies in amorphous In–Ga–Zn oxide (In:Ga:Zn = 2:3:1)", "cell": {"name": "cell 8, site 117", "atoms_with_no_defect": "In24 Ga36 Zn12 O102", "side_Å": 12.92, "film's_density_g/cm³": 5.81}, "charge": "+2", "metals_about_the_vacant_site_in_the_perfect_film": "InGa2Zn", "atoms_within_4_Å_of_the_defect_or_described_below,_by_their_numbers_in_this_cell,_xyz_in_Å": "the vacant site: 0.00 0.00 0.00; O 116: 0.25 1.04 1.21; O 117: -0.55 0.80 -1.50; In 6: -0.56 -0.80 1.76; Ga 57: 1.02 1.70 -0.51; Zn 69: -1.54 1.61 0.03; Ga 30: -0.88 -0.97 -2.01; O 72: -2.43 -0.01 0.93; O 115: 2.50 0.53 -0.90; O 137: 0.84 -1.52 -2.25; O 119: -1.80 -2.22 -1.01; O 113: -0.15 -2.91 1.19; O 162: 1.43 -1.29 2.70; O 161: -0.21 3.32 -0.22; Ga 40: 2.49 -0.72 -2.23; O 141: 2.38 2.57 0.55; In 14: 1.41 2.16 2.66; O 92: 1.14 2.64 -2.44; Zn 62: -0.45 1.78 -3.33; In 20: -3.55 -1.49 -0.06", "about_this_form": ["The film doesn't go back once this defect is undone, so its changes include a lasting rearrangement."], "nuclei": [{"nucleus": "¹⁷O of atom 92", "is": "the most changed O within 4 Å", "neighbours_(and_how_many_O_each_metal_has)": "Ga at 1.85 Å (4 O), Zn at 2.02 Å (4 O), Ga at 2.15 Å (6 O), In at 2.17 Å (5 O)", "from_the_defect_Å": 3.77, "in_the_perfect_film": "Ga at 1.82 Å (4 O), Zn at 1.94 Å (4 O), In at 2.08 Å (5 O)", "moved_from_there_Å": 0.72, "in_the_perfect_film_in_r²SCAN": {"C_Q_MHz": 5.46, "η": 0.19}, "C_Q_MHz": {"r²SCAN": -2.21, "LAK": -2.06, "HSE06": -2.37}, "η": {"r²SCAN": 0.21, "LAK": 0.26, "HSE06": 0.15}}, {"nucleus": "⁶⁷Zn of atom 62", "is": "the most changed metal within 4 Å", "neighbours": "O at 1.94, 1.99, 2.02 and 2.08 Å; nearest metal Ga at 3.08 Å", "from_the_defect_Å": 3.8, "in_the_perfect_film": "O at 1.94, 1.98, 1.98 and 2.01 Å; nearest metal Zn at 3.05 Å", "moved_from_there_Å": 0.26, "in_the_perfect_film_in_r²SCAN": {"C_Q_MHz": 14.9, "η": 0.87}, "C_Q_MHz": {"r²SCAN": 22.1, "LAK": 22.5, "HSE06": 22.5}, "η": {"r²SCAN": 0.61, "LAK": 0.6, "HSE06": 0.63}}], "other_atoms_within_4_Å": {"columns": "the atom (and its neighbours), its distance from the defect in Å, C_Q in MHz in the perfect film in r²SCAN, the same here in r²SCAN, LAK and HSE06, and η here in r²SCAN", "rows": ["O 116 (In2GaZn, was In2Ga2) 1.62 2.38 4.28 3.98 4.51 0.21", "O 117 (Ga2Zn2, was GaZn2) 1.78 3.67 -3.01 -2.88 -3.17 0.73", "In 6 (5 O, was 6 O) 2.02 -276 116 114 121 0.94", "Ga 57 (6 O, was 5 O) 2.05 22.2 10.6 10.8 11.1 0.47", "Zn 69 (6 O, was 5 O) 2.23 -9.5 11.4 11.7 11.7 0.98", "Ga 30 (4 O) 2.40 16.5 -10.7 -10.6 11.1 0.99", "O 72 (In3Zn) 2.60 -2.43 3.46 3.15 3.70 0.64", "O 115 (InGa2) 2.71 4.91 4.91 4.59 5.08 0.06", "O 137 (Ga2Zn) 2.85 4.92 4.78 4.39 5.00 0.84", "O 119 (InGaZn, was InGa2Zn) 3.03 3.16 3.91 3.77 4.01 0.81", "O 113 (InGa2) 3.14 4.53 5.84 5.36 6.14 0.65", "O 162 (In2GaZn) 3.32 -1.72 -2.07 -1.91 -2.21 0.94", "O 161 (In2GaZn) 3.34 5.56 4.78 4.47 5.05 0.33", "Ga 40 (4 O) 3.42 33.6 28.8 28.8 29.7 0.58", "O 141 (In2Ga2) 3.55 -3.09 2.01 1.83 2.15 0.80", "In 14 (5 O, was 7 O) 3.70 145 -161 -158 -169 0.79", "In 20 (5 O) 3.85 178 220 215 232 0.53"]}, "run_times": ["r²SCAN ground state, with core levels and field gradients, in VASP, 2 runs (173 to 174 atoms): 685 to 767 s each on 16 vCPUs (AMD EPYC, Intel Xeon).", "LAK ground state, with core levels and field gradients, in VASP (173 atoms): 776 s on 16 vCPUs (AMD EPYC).", "HSE06 ground state, with core levels and field gradients, in VASP (173 atoms): 3,442 s on 16 vCPUs (AMD EPYC)."]}